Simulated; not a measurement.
{"material": "Ti(0001) on MgWO₄(010) (wolframite structure)", "family": "metal films on ceramics with which they would react", "design": {"metal": "Ti(0001)", "substrate": "MgWO4(010)"}, "interface": "Ti(0001) on MgWO₄(010) (wolframite structure)", "metal_structure": "hcp", "model": "A clean film on a clean face, at 0 K. It is strained to a common cell with at least six of its atoms to a layer, and never to a smaller one or a multiple of that, even where the two lattices match, so it usually meets the face at many different sites. The work of adhesion is the work to part them, or twice the metal's surface energy if that is less. The contact angle follows from it by the Young–Dupré equation.", "method": "r²SCAN+rVV10 with PAW at 450 eV, in the DFT code. The learned potential PET-MAD searched for the face's reconstruction and the film's placing, and DFT relaxed the lowest that it found, with the ceramic's lower half held and the film's outer layers rigid. There is no dipole correction. Each material's crystal and surface energy, and an insulator's band edges, were calculated once beforehand, and aren't among this design's timed runs.", "check_against_measurements": {"summary": "This method failed its check. On 45 pairs that would react, changes in the work of adhesion were 1.3 J/m² from those of liquid drops, mostly read at second hand, where 0.45 was allowed and predicting none gives 0.94. Under half of the large changes had the right sign. The drops' works were divided by 0.78, for temperature. A real drop lies on the products of its reaction, while this film lies on the unreacted crystal. The angle was not scored, and the height and any barrier are unchecked.", "properties": {}}, "warnings": ["A barrier below about 1 eV may be no barrier at all, since r²SCAN's Fermi level stops near its own conduction edge, which lies up to 0.8 eV below HSE06's.", "There is no Hubbard U, and no spin unless the metal is a magnet, so electrons that pass to the oxide's cations are poorly described."], "work_of_adhesion_J_per_m2": 2.84, "work_to_part_J_per_m2": 2.84, "work_to_part_before_sides_relax_J_per_m2": 6.27, "work_to_part_by_PET_MAD_J_per_m2": 2.79, "given_back_as_sides_relax_J_per_m2": {"film": 0.24, "ceramic": 3.2}, "contact_angle_degrees": 80, "metal_surface_energy_J_per_m2": 2.4, "ceramic_surface_energy_mean_of_both_faces_J_per_m2": 0.84, "first_layer_above_highest_ceramic_atom_angstrom": 1.03, "first_layer_to_nearest_ceramic_atom": {"Ti–O": {"least_angstrom": 1.94, "mean_angstrom": 2.02, "film_atoms": 6, "film_atoms_near_the_least": 6, "near_means_within_angstrom": 0.35}, "Ti–Mg": {"least_angstrom": 2.89, "mean_angstrom": 3.31, "film_atoms": 6, "film_atoms_near_the_least": 3, "near_means_within_angstrom": 0.35}, "Ti–W": {"least_angstrom": 2.53, "mean_angstrom": 3.23, "film_atoms": 6, "film_atoms_near_the_least": 1, "near_means_within_angstrom": 0.35}}, "in_the_top_angstrom_of_a_cell_of_the_bare_face": "2 O and 1 Mg", "area_angstrom2": 45.8, "film_principal_strains": [0.0631, -0.0319], "angle_as_laid_between_film_shortest_in_plane_bond_and_face_shortest_repeat_degrees": 0.0, "k_mesh": [5, 3, 1], "electron_barrier_with_HSE06_edges_eV": 0.67, "ceramic_HSE06_gap_on_its_mesh_eV": 4.88, "barrier_range_over_the_middle_atoms_eV": 0.85, "barrier_definition": "The bulk's HSE06 conduction edge, lined up on the electrostatic potential at the slab's middle atoms, less the slab's r²SCAN+rVV10 Fermi level. The range is the span of those atoms' line-ups. That span is between single sites of a thin, relaxed slab, and isn't the mean's error. In 173 test designs the innermost atoms alone moved the mean by at most about 0.25 eV.", "bulk_HSE06_and_r2SCAN_edges_seconds_on_16_CPUs": 31, "crystals": ["MgWO₄ is indexed in P2/c, with a = 4.668 Å, b = 5.663 Å, c = 4.911 Å, β = 90.5°, as DFT relaxed it. It started from the Crystallography Open Database's entry 9013903, which PET-MAD relaxed first."], "structure_relaxed_by_PET_MAD": {"cell_angstrom": [[-4.911, 0.0, 0.0], [0.076, -9.337, 0.0], [0.0, 0.0, 29.384]], "elements": ["O", "O", "O", "O", "Mg", "Mg", "W", "W", "O", "O", "O", "O", "O", "O", "O", "O", "W", "W", "Mg", "Mg", "O", "O", "O", "O", "O", "O", "O", "O", "Mg", "Mg", "W", "W", "O", "O", "O", "O", "O", "O", "O", "O", "W", "W", "Mg", "Mg", "O", "O", "O", "O", "Ti", "Ti", "Ti", "Ti", "Ti", "Ti", "Ti", "Ti", "Ti", "Ti", "Ti", "Ti", "Ti", "Ti", "Ti", "Ti", "Ti", "Ti", "Ti", "Ti", "Ti", "Ti", "Ti", "Ti"], "positions_angstrom": [[-2.065, -3.45, 5.506], [-2.027, -8.118, 5.506], [-0.328, -1.196, 5.5], [-0.29, -5.864, 5.5], [-3.632, -4.656, 6.029], [-3.593, -9.325, 6.029], [-1.197, -2.318, 6.571], [-1.159, -6.986, 6.571], [-4.599, -3.357, 7.076], [-4.56, -8.025, 7.076], [-2.712, -1.295, 7.076], [-2.674, -5.964, 7.076], [-0.282, -1.312, 8.261], [-0.244, -5.981, 8.261], [-2.131, -3.351, 8.265], [-2.093, -8.019, 8.265], [-3.661, -2.337, 8.715], [-3.622, -7.005, 8.715], [-1.189, -4.668, 9.537], [-1.228, 0.0, 9.537], [-2.931, -1.134, 9.818], [-2.893, -5.802, 9.818], [-4.396, -3.535, 9.818], [-4.358, -8.203, 9.818], [-1.97, -3.541, 11.096], [-1.892, -8.195, 11.249], [-0.551, -1.1, 11.2], [-0.274, -5.879, 11.29], [-3.625, -4.598, 11.5], [-3.711, -0.014, 11.382], [-1.44, -2.257, 12.25], [-1.008, -7.112, 12.342], [-4.858, -3.461, 12.809], [-4.43, -8.176, 12.877], [-2.978, -1.286, 12.755], [-2.38, -5.875, 12.899], [-0.624, -1.484, 13.877], [0.004, -6.098, 14.051], [-2.453, -3.404, 13.673], [-1.874, -8.014, 14.023], [-3.883, -2.38, 14.409], [-3.266, -6.816, 14.539], [-1.107, -4.59, 14.079], [-0.423, 0.241, 14.521], [-2.425, -1.979, 15.777], [-2.38, -5.372, 15.691], [-4.938, -3.676, 15.632], [-4.171, -8.111, 15.867], [-0.771, -5.094, 16.936], [-3.24, -3.585, 16.842], [-0.708, -8.276, 17.321], [-3.175, -6.687, 17.042], [-0.71, -11.442, 16.816], [-3.29, -9.865, 16.698], [-1.36, -6.61, 19.291], [-3.908, -5.105, 19.212], [-1.458, -10.026, 19.202], [-3.753, -8.392, 19.339], [-1.447, -3.621, 19.143], [-3.89, -11.369, 19.136], [-0.754, -5.17, 21.571], [-3.222, -3.614, 21.571], [-0.728, -8.282, 21.571], [-3.196, -6.726, 21.571], [-0.703, -11.395, 21.571], [-3.171, -9.838, 21.571], [-1.56, -6.726, 23.884], [-4.028, -5.17, 23.884], [-1.534, -9.838, 23.884], [-4.002, -8.282, 23.884], [-1.585, -3.614, 23.884], [-3.977, -11.395, 23.884]]}, "structure_relaxed_by_DFT": {"cell_angstrom": [[-4.911, 0.0, 0.0], [0.076, -9.337, 0.0], [0.0, 0.0, 29.384]], "elements": ["O", "O", "O", "O", "Mg", "Mg", "W", "W", "O", "O", "O", "O", "O", "O", "O", "O", "W", "W", "Mg", "Mg", "O", "O", "O", "O", "O", "O", "O", "O", "Mg", "Mg", "W", "W", "O", "O", "O", "O", "O", "O", "O", "O", "W", "W", "Mg", "Mg", "O", "O", "O", "O", "Ti", "Ti", "Ti", "Ti", "Ti", "Ti", "Ti", "Ti", "Ti", "Ti", "Ti", "Ti", "Ti", "Ti", "Ti", "Ti", "Ti", "Ti", "Ti", "Ti", "Ti", "Ti", "Ti", "Ti"], "positions_angstrom": [[-2.065, -3.45, 5.506], [-2.027, -8.118, 5.506], [-0.328, -1.196, 5.5], [-0.29, -5.864, 5.5], [-3.632, -4.656, 6.029], [-3.593, -9.325, 6.029], [-1.197, -2.318, 6.571], [-1.159, -6.986, 6.571], [-4.599, -3.357, 7.076], [-4.56, -8.025, 7.076], [-2.712, -1.295, 7.076], [-2.674, -5.964, 7.076], [-0.282, -1.312, 8.261], [-0.244, -5.981, 8.261], [-2.131, -3.351, 8.265], [-2.093, -8.019, 8.265], [-3.661, -2.337, 8.715], [-3.622, -7.005, 8.715], [-1.189, -4.668, 9.537], [-1.228, 0.0, 9.537], [-2.931, -1.134, 9.818], [-2.893, -5.802, 9.818], [-4.396, -3.535, 9.818], [-4.358, -8.203, 9.818], [-1.977, -3.549, 11.087], [-1.894, -8.173, 11.187], [-0.555, -1.105, 11.178], [-0.287, -5.856, 11.252], [-3.62, -4.602, 11.562], [-3.715, -0.012, 11.402], [-1.438, -2.262, 12.246], [-1.004, -7.116, 12.305], [-4.877, -3.474, 12.814], [-4.465, -8.19, 12.873], [-2.991, -1.31, 12.721], [-2.38, -5.889, 12.896], [-0.624, -1.451, 13.853], [0.008, -6.127, 14.056], [-2.455, -3.394, 13.687], [-1.929, -8.069, 13.891], [-3.892, -2.34, 14.405], [-3.244, -6.854, 14.532], [-1.103, -4.598, 14.108], [-0.506, 0.262, 14.582], [-2.464, -2.044, 15.795], [-2.325, -5.456, 15.641], [-4.884, -3.655, 15.631], [-4.319, -8.008, 15.939], [-0.784, -5.045, 16.955], [-3.265, -3.547, 16.974], [-0.767, -8.323, 17.354], [-3.139, -6.693, 17.053], [-0.754, -11.394, 16.838], [-3.244, -9.794, 16.624], [-1.387, -6.628, 19.31], [-3.89, -5.225, 19.252], [-1.461, -10.054, 19.269], [-3.733, -8.35, 19.369], [-1.343, -3.648, 19.21], [-3.903, -11.29, 19.139], [-0.799, -5.172, 21.576], [-3.267, -3.616, 21.576], [-0.774, -8.284, 21.576], [-3.242, -6.728, 21.576], [-0.748, -11.396, 21.576], [-3.216, -9.84, 21.576], [-1.605, -6.728, 23.889], [-4.073, -5.172, 23.889], [-1.58, -9.84, 23.889], [-4.048, -8.284, 23.889], [-1.63, -3.616, 23.889], [-4.022, -11.396, 23.889]]}, "notes_on_the_results": {"warnings": ["The ceramic's top, from which the height is taken, is at its highest O, and 0.43 Å above the bare face's. Of the atoms in its outer 1 Å, 4 of 4 O have risen by 0.13 to 0.43 Å and 2 of 2 Mg have sunk by 0.39 to 0.87 Å. The rest have kept their heights within 0.1 Å.", "The ceramic itself would cleave for less than the work of adhesion, at 1.69 J/m².", "By PET-MAD's energies of known phases, these two would react, by 0.77 eV an atom. This is their contact before any new phase has grown."]}, "run_times": ["search of a film's placings with PET-MAD (72 atoms): 127 s on 16 vCPUs (AMD EPYC).", "r²SCAN+rVV10 relaxation of a slab, 5 runs (24 to 72 atoms): 51 to 319 s each on 16 vCPUs (AMD EPYC, Intel Xeon).", "r²SCAN+rVV10 levels of a slab (72 atoms): 64 s on 16 vCPUs (Intel Xeon)."]}